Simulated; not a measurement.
{"property": "core-level binding energies and their shifts (XPS)", "surface": "Ru(0001), with a quarter layer of O in hcp hollows (2×2)", "species": "SiH2(NHtBu)2 (bis(tert-butylamino)silane), adsorbed whole. 1 of its H is bonded to 1 Ru of the surface. It donates 2 hydrogen bonds.", "structure_from": "r²SCAN+rVV10 in our DFT code relaxed it, after a search with a learned potential. It's the lowest structure found in which the adsorbate stays whole, but the search also met a lower product of a reaction. In that functional it lies at -1.92 eV from the clean slab and the free adsorbate.", "series": ["Core levels after adsorption of the disubstituted silanes, SiH2X2, on Ru(0001), with a quarter layer of O in hcp hollows (2×2), changing the group X", "Core levels after adsorption of SiH2(NHtBu)2 on metals with adsorbed O, changing the metal, with its usual cover of O", "Core levels after adsorption of SiH2(NHtBu)2 on the metals, nitrides and oxides that meet in selective deposition, changing the surface", "Core levels after adsorption of SiH2(NHtBu)2 on Ru(0001), changing how the surface is ended"], "slab": "The slab was cut from the bulk crystal, with 4 atomic layers. The lowest 2 are held at the bulk's places. Its pattern was then repeated in a wider cell. Here its cell has 112 Ru, 7 O, Si, 22 H, 8 C and 2 N in all, on 1.76 nm², which makes 0.57 of the added species per nm².", "definition": "A binding energy is the energy that takes one electron out of that atom's core shell, with the other electrons relaxed and the nuclei held, as in the main line of an X-ray photoelectron spectrum (XPS). It counts from the Fermi level. For a shift from a gas, the clean face's work function is added. A shift is this line less the other, so that a positive one is a higher binding energy. Its initial-state part is the change in the depth of the shell's Kohn–Sham level without a hole, and its final-state part is the rest, which is negative where the hole is better screened. Satellites, multiplets and vibrations are left out.", "method": "Plane-wave PAW DFT in VASP 6.6.1, in r²SCAN, RPBE and PBEsol, all on that one structure, with a cutoff of 450 eV, real-space projectors, Gaussian smearing of 0.15 eV, a shifted 3×3 mesh, and the Coulomb kernel cut off across the vacuum. The PAW files are Ru, O, Si_GW, H, C and N_GW. Each energy is the difference of two self-consistent total energies, with and without the hole (ΔSCF). The hole is spherical and has no spin, and the rest of the core is frozen. The runs have no spin. The electron goes to the Fermi level. Our own classical correction, for a charge and its mirror image with the calculated dipole, takes out the repulsion of the hole's periodic images. Charges are Bader's, from critic2, and count the hole's own. They're only a rough guide to a shift, since a hole makes its atom's basin swell, and the border between two atoms of one element moves easily. So a species' gain of Bader electrons overstates what the hole draws from the slab, most of all where its atom is bonded to the surface. A bond here is a distance within about 0.4 Å of the sum of two covalent radii.", "scale": "The calculation gives only differences, so each functional is made to match one measured line of each element, which no shift depends on: Si 2p3/2 at 107.1 eV in SiH4 gas (our estimate from the 107.3 eV that Ozaki et al., 2016 give for Si 2p, which we take for the doublet's centre); N 1s at 405.52 eV in NH3 gas (as given by Jana and Herbert, 2023); C 1s at 290.84 eV in CH4 gas (as given by Wang and Chong, 2025); Ru 3d5/2 at 280 eV from the Fermi level in ruthenium (as given by the X-Ray Data Booklet).", "known_errors": "Our lab check was on faces of metals, clean and with atoms or small molecules. r²SCAN missed 19 measured shifts of the substrate's own top atoms by 0.07 eV on average, or 20% of their mean size (RPBE by 0.06 eV and PBEsol by 0.06 eV), and by 0.1 at most, and had the right sign in 15 of the 15 of 0.2 eV or more. It missed 34 binding energies by 0.20 eV on average, or 0.05% (RPBE by 0.26 eV and PBEsol by 0.27 eV), and by 0.7 at most. In a change of those from one species or surface to another it missed by 0.29 eV, or 23% of the changes' mean size. That met our own marks. It had no case like this one, with such a species on this sort of substrate, so these values' errors may be larger. On the molecules by which we chose the PAW files, r²SCAN's shifts differed on average from those of all-electron PySCF, whose whole core relaxes, by 0.18 eV for Si (7%; 6 molecules; 0.11 eV in the final-state part alone), 0.04 eV for N (1%; 8 molecules; 0.02 eV in the final-state part alone), 0.05 eV for C (1%; 10 molecules; 0.03 eV in the final-state part alone) and 0.34 eV for Ru (5%; 3 molecules; 0.07 eV in the final-state part alone). In tests on Al, Cu or Ru, a line moved by 0.02 eV on average and 0.07 at most with the holes twice as far apart, at the same coverage (6 holes, in PBEsol); by 0.01 eV on average and 0.02 at most with a finer k-mesh (6 holes, in PBEsol); by 0.04 eV on average and 0.14 at most with a cutoff of 600 eV and exact projectors (6 holes, in r²SCAN). At the top of a tall species the holes' distance moved one by 0.11 eV. No thicker slab of a metal was tested. No shift of a surface species from a free molecule was checked against measurements, and such a one also has the error of the face's vacuum level. The lines are for this coverage, and include the field of the species in the other cells. In three PBEsol tests outside metals, a quarter of the coverage moved a line by 0.14 to 0.37 eV, or 14 to 27% of the species' change to the vacuum level. A line also depends on its structure: bonds 0.02 Å shorter moved one molecule's Hf 4f by 0.22 eV.", "substrate": {"about": "Its own lines are of a hole in a supercell of 96 atoms of the bulk crystal, at the slab's calculated lattice. The scales' crystals have lattices of their own, so even a pure metal's line can differ a little from the one that sets its scale.", "binding_energy_eV": {"Ru 3d5/2": {"r²SCAN": 279.99, "RPBE": 280.0, "PBEsol": 279.99}}, "clean_face's_work_function_eV": {"r²SCAN": 5.21, "RPBE": 5.02, "PBEsol": 5.3}, "work_function_with_the_species_in_r²SCAN_eV": 4.47}, "lines": [{"line": "Si 2p3/2", "atom": "Si1", "which_is": "Si in SiH2(NHtBu)2, bonded to 2 H and 2 N", "atoms_like_it_with_itself": 1, "bond_lengths_ang": {"H": [1.48, 1.59], "N": [1.69, 1.71]}, "height_over_the_clean_face's_outermost_heavy_atom_ang": 1.9, "binding_energy_eV": {"r²SCAN": 100.76, "RPBE": 100.75, "PBEsol": 100.67}, "shifts": [{"from": "free SiH2(NHtBu)2's Si bonded to 2 H and 2 N", "eV": {"r²SCAN": -0.3, "RPBE": -0.4, "PBEsol": -0.24}, "initial-state_part_in_r²SCAN_eV": 1.91, "final-state_part_in_r²SCAN_eV": -2.21}], "in_r²SCAN": {"bader_charge_without_and_with_the_hole_e": [2.85, 2.29], "species'_gain_of_bader_electrons_with_the_hole": 0.48, "correction_for_the_hole's_images_already_included_eV": -0.04}}, {"line": "N 1s", "atom": "N2", "which_is": "N in SiH2(NHtBu)2, bonded to H, C and Si", "atoms_like_it_with_itself": 2, "bond_lengths_ang": {"H": [1.01], "C": [1.48], "Si": [1.69]}, "hydrogen_bonds": ["donated to O, 1.98 Å from the H"], "height_over_the_clean_face's_outermost_heavy_atom_ang": 2.2, "binding_energy_eV": {"r²SCAN": 397.8, "RPBE": 397.84, "PBEsol": 397.86}, "shifts": [{"from": "free SiH2(NHtBu)2's N bonded to H, C and Si", "eV": {"r²SCAN": -0.55, "RPBE": -0.62, "PBEsol": -0.5}, "initial-state_part_in_r²SCAN_eV": 1.4, "final-state_part_in_r²SCAN_eV": -1.95}], "in_r²SCAN": {"bader_charge_without_and_with_the_hole_e": [-1.62, -1.45], "species'_gain_of_bader_electrons_with_the_hole": 0.35, "correction_for_the_hole's_images_already_included_eV": -0.07}}, {"line": "C 1s", "atom": "C3", "which_is": "C in SiH2(NHtBu)2, bonded to N and 3 C", "atoms_like_it_with_itself": 2, "bond_lengths_ang": {"N": [1.48], "C": [1.53, 1.53, 1.53]}, "height_over_the_clean_face's_outermost_heavy_atom_ang": 2.9, "binding_energy_eV": {"r²SCAN": 285.76, "RPBE": 285.81, "PBEsol": 285.79}, "shifts": [{"from": "free SiH2(NHtBu)2's C bonded to N and 3 C", "eV": {"r²SCAN": -0.43, "RPBE": -0.5, "PBEsol": -0.42}, "initial-state_part_in_r²SCAN_eV": 1.07, "final-state_part_in_r²SCAN_eV": -1.5}], "in_r²SCAN": {"bader_charge_without_and_with_the_hole_e": [0.42, -0.68], "species'_gain_of_bader_electrons_with_the_hole": 0.3, "correction_for_the_hole's_images_already_included_eV": -0.13}}, {"line": "C 1s", "atom": "C4", "which_is": "C in SiH2(NHtBu)2, bonded to 3 H and C", "atoms_like_it_with_itself": 6, "bond_lengths_ang": {"H": [1.09, 1.09, 1.09], "C": [1.53]}, "height_over_the_clean_face's_outermost_heavy_atom_ang": 2.7, "binding_energy_eV": {"r²SCAN": 284.33, "RPBE": 284.41, "PBEsol": 284.27}, "shifts": [{"from": "free SiH2(NHtBu)2's C bonded to 3 H and C", "eV": {"r²SCAN": -0.62, "RPBE": -0.68, "PBEsol": -0.6}, "initial-state_part_in_r²SCAN_eV": 0.92, "final-state_part_in_r²SCAN_eV": -1.54}], "in_r²SCAN": {"bader_charge_without_and_with_the_hole_e": [-0.03, -1.12], "species'_gain_of_bader_electrons_with_the_hole": 0.27, "range_of_the_like_atoms'_initial-state_shifts_from_this_one_eV": [-0.11, 0.03], "correction_for_the_hole's_images_already_included_eV": -0.11}}, {"line": "Ru 3d5/2", "atom": "Ru5", "which_is": "surface Ru bonded to H and 9 Ru", "atoms_like_it_with_itself": 1, "bond_lengths_ang": {"H": [1.75], "Ru": "2.58 to 2.73"}, "height_over_the_clean_face's_outermost_heavy_atom_ang": -1.2, "binding_energy_eV": {"r²SCAN": 279.59, "RPBE": 279.62, "PBEsol": 279.63}, "shifts": [{"from": "the substrate's own line", "eV": {"r²SCAN": -0.4, "RPBE": -0.37, "PBEsol": -0.36}, "initial-state_part_in_r²SCAN_eV": -0.41, "final-state_part_in_r²SCAN_eV": 0.01}], "in_r²SCAN": {"bader_charge_without_and_with_the_hole_e": [0.01, -0.28], "correction_for_the_hole's_images_already_included_eV": 0.0}}], "agreement_of_the_functionals": {"shifts_whose_sign_they_agree_on": 5, "shifts_whose_sign_they_disagree_on": 0, "their_mean_span": "0.10 eV, or 21% of the shifts' mean size"}, "clean_face's_top_atoms'_binding_energies_in_r²SCAN_eV": ["Ru bonded to O and 9 Ru, 1.1 Å deep: 280.10", "Ru bonded to 9 Ru, 1.2 Å deep: 279.49", "Ru bonded to 12 Ru, 3.2 Å deep: 280.20"], "structure": {"about": "In Å, with z along the outward normal. The atoms with lines are numbered, and the rest of the species and the slab's nearest atoms follow.", "cell_ang": [[14.271, 0.0, 0.0], [-7.136, 12.359, 0.0], [0.0, 0.0, 23.0]], "atoms": ["Si1 0.00 0.00 0.00", "N2 -0.19 -1.64 0.32", "C3 -2.55 0.89 1.01", "C4 -3.38 2.15 0.78", "Ru5 0.22 0.23 -3.09", "H 0.62 0.44 -1.40", "H 1.14 0.51 0.81", "C -3.42 -0.35 0.79", "C -1.98 0.89 2.43", "N -1.45 0.90 0.01", "H -4.21 2.19 1.48", "H -2.77 3.05 0.91", "H -3.79 2.16 -0.23", "H -2.85 -1.27 0.94", "H -4.26 -0.35 1.50", "H -3.83 -0.35 -0.22", "H -2.79 0.89 3.17", "H -1.36 1.77 2.60", "H -1.38 -0.01 2.61", "H -1.33 1.82 -0.40", "C 2.13 -2.46 0.66", "C 0.66 -2.59 1.08", "C 0.53 -2.30 2.58", "C 0.16 -4.00 0.77", "H 2.24 -2.70 -0.40", "H 2.51 -1.45 0.83", "H 2.75 -3.16 1.23", "H 0.87 -1.29 2.81", "H -0.51 -2.40 2.89", "H 1.13 -3.00 3.16", "H 0.25 -4.21 -0.30", "H -0.89 -4.11 1.06", "H 0.74 -4.74 1.32", "H -0.97 -2.09 -0.14", "O -1.86 -2.14 -1.91", "O -0.81 3.19 -1.89", "Ru 1.25 1.43 -5.13", "Ru 0.72 -1.27 -5.13", "Ru -1.35 0.53 -5.13", "Ru 2.74 1.21 -3.04", "Ru 2.20 -1.61 -3.05", "Ru -1.90 1.93 -3.04", "Ru 0.81 2.88 -3.04", "Ru -0.21 -2.45 -3.04", "Ru -2.38 -0.57 -3.04", "O -5.91 1.41 -1.90", "O 3.27 -0.36 -1.91", "O 2.25 -5.65 -1.90", "Ru 1.71 -4.10 -3.04", "Ru -4.29 1.10 -3.04", "Ru -0.82 -5.07 -3.13", "Ru -4.89 -1.54 -3.14", "Ru -3.87 3.76 -3.13", "Ru 4.29 -3.30 -3.13"]}, "run_times": ["the ground state of a slab in VASP, in PBEsol and then RPBE and then r²SCAN (152 atoms): 7,985 s on 16 vCPUs (AMD EPYC).", "a core hole of a slab in VASP, in PBEsol and then RPBE and then r²SCAN, 5 runs (152 atoms): 7,956 to 9,176 s each on 16 vCPUs (AMD EPYC, Intel Xeon)."]}